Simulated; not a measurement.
{"formula": "C6H10N4", "space_group": "P2_1/c", "property": "Bader charges", "method": {"name": "r²SCAN+rVV10, with Bader's analysis of the density", "program": "our DFT code", "known_error": "In our tests on over 100 crystals, our DFT code's and VASP's mean charges of an element differed by 0.01 e in the median, and by about 0.3 e at most, in perchlorates, where our DFT code's match a calculation with all the electrons."}, "notes": ["Sites are numbered by element in the order of the structure's list, and are given only where an element's atoms differ by 0.05 e or more.", "A Bader charge is not an oxidation state: in a salt it's usually smaller, and in an alloy it also counts how the atoms share the space.", "Our own script averages the atoms' charges, and gives any maximum of the density on a bond between two like atoms of a non-metal or metalloid to those atoms.", "The remaining notes are on the crystal's structure and ground state.", "In a crystal of molecules, the gap in r²SCAN+rVV10 was typically 35 to 45% narrower than by G₀W₀ in our tests."], "structure": {"cell": {"a": 7.693, "b": 5.4, "c": 7.355, "beta": 101.14}, "sites": [["C", "4e", 0.0021, 0.2166, 0.0988], ["C", "4e", 0.1599, 0.6192, 0.4891], ["C", "4e", 0.1621, 0.1013, 0.0901], ["H", "4e", 0.0039, 0.1126, 0.6767], ["H", "4e", 0.3046, 0.5998, 0.908], ["H", "4e", 0.3123, 0.1299, 0.7349], ["H", "4e", 0.408, 0.7479, 0.5926], ["H", "4e", 0.4259, 0.1809, 0.1218], ["N", "4e", 0.3218, 0.7307, 0.4697], ["N", "4e", 0.3239, 0.1934, 0.1915]], "relaxed_in": "r²SCAN+rVV10", "starting_structure": "a measured one from the Crystallography Open Database"}, "values": {"mean_charges_e": {"C": 0.24, "H": 0.34, "N": -1.21}, "charges_of_unlike_sites_e": {"C1": -0.03, "C2": 0.37, "C3": 0.37, "H1": 0.07, "H2": 0.43, "H3": 0.41, "H4": 0.4, "H5": 0.42}, "mean_basin_volumes_Å3": {"C": 8.9, "H": 3.7, "N": 14.8}}, "ground_state": {"method": "r²SCAN+rVV10", "program": "our DFT code", "energy_above_hull_meV_per_atom": 104, "magnetic_order": "none"}, "run_times": {"this_property": ["Our DFT code, r²SCAN+rVV10 single point with Bader charges (40 atoms, 128 k-points): 20 s on 16 vCPUs (AMD EPYC)."]}}